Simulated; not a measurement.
{"formula": "NiVO3", "space_group": "P-1", "property": "phonon spectrum", "method": {"name": "harmonic phonons by finite displacements in r²SCAN+U", "program": "The DFT code for the forces and phonopy 4.13 for the interpolation, with our own scripts for the force constants and sums", "known_error": "In our tests of r²SCAN on magnetic insulators, mostly with a U, the highest optical frequency at Γ, without any longitudinal shift, was typically 1% from the measured one and at worst 35% (17 crystals), and the entropy, which lacks the spins' part, up to 22% too low (4)."}, "notes": ["The force constants are from frozen waves at 8 distinct wavevectors, on a superlattice that is at least 9 Å across.", "The LO–TO splitting is from Born charges and ε∞ found by perturbation theory with PBEsol+U, on the crystal as relaxed in PBEsol+U, with a U of 6.2 eV on Ni and 2.4 eV on V, so the longitudinal modes and the highest frequency are less sure than the rest.", "The optical frequencies at Γ are without the shift of the longitudinal modes.", "On a superlattice under 10 Å across the displacements may be off by 5% or more, since it has few of the long waves on which they rest.", "The sums over the modes are given whether or not the crystal survives to each temperature, and leave out anharmonicity, thermal expansion and the spins' part.", "An instability between the calculated wavevectors could be missed, as could a weak one to a uniform strain.", "The Debye temperature is that of a Debye spectrum with the same mean frequency, and can lie far from the usual one, which rests on the sound waves.", "The dispersion's lines are in the reciprocal axes of the conventional cell, and run from Γ up to the wave that doubles the primitive cell. A point with * is interpolated, which is least sure for the lowest branches, and can make a real mode imaginary. At ζ = 0 the longitudinal modes have their shift for that direction. On a superlattice under 10 Å across, a low mode with * can be off by half or more, as one was in our test of HfVGe.", "Wavevectors q are in the reciprocal axes of the conventional cell.", "The remaining notes are on the crystal's structure and ground state.", "In our tests on oxides, the gap in r²SCAN with a U missed measured ones by 0.5 eV on average, and was about as often too wide as too narrow.", "r²SCAN+U can choose the wrong magnetic order, or give one to a crystal that really has none."], "values": {"has_imaginary_modes": false, "highest_frequency_cm-1": 805, "optical_frequencies_at_gamma_cm-1": [185, 220, 229, 234, 242, 244, 271, 272, 302, 307, 320, 364, 374, 383, 405, 420, 435, 458, 475, 490, 498, 553, 586, 603, 635, 693, 712], "highest_longitudinal_frequency_at_gamma_cm-1": 805, "frequencies_at_zone_boundary_cm-1": {"q = (1/2, 1/2, 0)": [123, 152, 171, 178, 186, 203, 211, 232, 256, 274, 294, 302, 328, 331, 339, 365, 366, 377, 440, 442, 449, 504, 514, 524, 561, 589, 642, 661, 711, 724], "q = (0, 1/2, 1/2)": [130, 143, 154, 176, 194, 205, 212, 218, 252, 260, 264, 292, 313, 337, 349, 376, 384, 393, 438, 444, 472, 478, 502, 540, 573, 599, 628, 661, 700, 730], "q = (1/2, 0, 0)": [130, 138, 150, 161, 194, 200, 242, 260, 261, 268, 287, 296, 302, 321, 343, 359, 365, 416, 430, 436, 459, 469, 480, 516, 565, 589, 624, 679, 740, 751], "q = (0, 1/2, 0)": [131, 142, 150, 161, 185, 195, 244, 252, 259, 273, 283, 292, 296, 324, 335, 350, 403, 423, 430, 430, 445, 489, 506, 549, 574, 576, 671, 672, 706, 713], "q = (1/2, 1/2, 1/2)": [134, 146, 152, 158, 169, 192, 252, 270, 270, 272, 292, 300, 323, 332, 340, 350, 361, 380, 431, 436, 478, 480, 493, 510, 588, 601, 638, 651, 689, 781], "q = (0, 0, 1/2)": [134, 139, 144, 148, 190, 205, 231, 242, 247, 262, 298, 299, 327, 336, 362, 379, 382, 396, 401, 425, 443, 492, 514, 561, 576, 583, 623, 635, 693, 761], "q = (1/2, 0, 1/2)": [141, 149, 163, 167, 193, 199, 212, 229, 261, 262, 293, 306, 329, 330, 367, 370, 383, 391, 401, 424, 457, 476, 524, 561, 569, 583, 654, 658, 669, 770]}, "dispersion_cm-1": {"(ζ, 0, 0)": {"ζ = 0": [0, 0, 0, 185, 220, 230, 234, 244, 244, 271, 277, 307, 320, 330, 364, 383, 396, 405, 423, 435, 475, 480, 490, 498, 568, 603, 635, 682, 712, 757], "ζ = 1/4*": [74, 82, 152, 179, 198, 211, 230, 244, 252, 267, 278, 306, 315, 332, 357, 363, 381, 414, 425, 435, 465, 476, 484, 507, 565, 609, 618, 682, 723, 759], "ζ = 1/2": [130, 138, 150, 161, 194, 200, 242, 260, 261, 268, 287, 296, 302, 321, 343, 359, 365, 416, 430, 436, 459, 469, 480, 516, 565, 589, 624, 679, 740, 751]}, "(0, ζ, 0)": {"ζ = 0": [0, 0, 0, 185, 220, 229, 234, 242, 244, 271, 274, 302, 307, 320, 364, 380, 405, 407, 435, 439, 459, 475, 498, 544, 574, 603, 635, 677, 707, 712], "ζ = 1/4*": [79, 83, 146, 175, 196, 202, 215, 247, 258, 268, 291, 297, 308, 319, 359, 366, 398, 411, 434, 437, 447, 479, 502, 553, 571, 592, 650, 677, 709, 712], "ζ = 1/2": [131, 142, 150, 161, 185, 195, 244, 252, 259, 273, 283, 292, 296, 324, 335, 350, 403, 423, 430, 430, 445, 489, 506, 549, 574, 576, 671, 672, 706, 713]}, "(0, 0, ζ)": {"ζ = 0": [0, 0, 0, 185, 220, 229, 234, 243, 244, 271, 294, 307, 320, 336, 364, 374, 388, 405, 421, 435, 459, 475, 498, 529, 567, 603, 628, 635, 712, 746], "ζ = 1/4*": [74, 76, 132, 182, 196, 200, 225, 241, 254, 284, 291, 304, 326, 332, 368, 370, 383, 402, 411, 431, 448, 487, 506, 541, 574, 594, 628, 633, 701, 755], "ζ = 1/2": [134, 139, 144, 148, 190, 205, 231, 242, 247, 262, 298, 299, 327, 336, 362, 379, 382, 396, 401, 425, 443, 492, 514, 561, 576, 583, 623, 635, 693, 761]}}, "density_of_states": {"bin_width_cm-1": 50, "percent_of_modes": [0, 1, 5, 11, 10, 11, 10, 11, 9, 7, 5, 6, 5, 5, 3, 2, 0]}, "mean_frequency_cm-1": 381, "mean_frequency_by_element_cm-1": {"Ni": 221, "V": 315, "O": 457}, "debye_temperature_of_the_mean_frequency_K": 731, "widest_gap_cm-1": 0, "zero_point_energy_meV_per_atom": 70.9, "vibrational_free_energy_meV_per_atom": {"50 K": 71, "100 K": 70, "200 K": 64, "298 K": 50, "600 K": -26, "1000 K": -182}, "vibrational_entropy_J_per_K_mol_atoms": {"50 K": 0.5, "100 K": 2.8, "200 K": 9.8, "298 K": 16.4, "600 K": 31.2, "1000 K": 43.3}, "isochoric_heat_capacity_J_per_K_mol_atoms": {"50 K": 1.4, "100 K": 6.1, "200 K": 14.3, "298 K": 18.6, "600 K": 23.0, "1000 K": 24.2}, "isochoric_specific_heat_at_298_K_J_per_g_K": 0.591, "mean_on_site_force_constant_N_per_m": {"Ni": 193, "V": 376, "O": 220}, "rms_displacement_along_one_axis_at_298_K_Å": {"Ni": 0.064, "V": 0.06, "O": 0.07}, "rms_displacement_along_one_axis_at_0_K_Å": {"Ni": 0.039, "V": 0.037, "O": 0.052}, "rms_displacement_by_axis_at_298_K_Å": {"Ni": {"a": 0.062, "b": 0.065, "c": 0.067}, "V": {"a": 0.059, "b": 0.059, "c": 0.06}, "O": {"a": 0.067, "b": 0.069, "c": 0.072}}}, "structure": {"cell": {"a": 4.896, "b": 4.982, "c": 5.366, "alpha": 62.64, "beta": 64.54, "gamma": 61.33}, "sites": [["Ni", "2i", 0.1519, 0.148, 0.0522], ["V", "2i", 0.3571, 0.3385, 0.4433], ["O", "2i", 0.0723, 0.4438, 0.2618], ["O", "2i", 0.265, 0.9367, 0.7364], ["O", "2i", 0.4596, 0.7284, 0.2599]], "relaxed_in": "r²SCAN+U (U = 2.4 eV on Ni and 1 eV on V)", "starting_structure": "a calculated one from the Materials Project"}, "ground_state": {"method": "r²SCAN+U", "program": "dft", "energy_above_hull_meV_per_atom": 12, "magnetic_order": "antiferromagnetic"}, "notes_on_the_results": {"notes": ["The zone's boundary is listed only where a wave doubles the cell. The softest mode there has 50% of its kinetic energy on V, 31% on Ni and 19% on O. V moves furthest.", "The spectrum has no gap wider than 6 cm⁻¹.", "The forces are those of its calculated antiferromagnetic order at 0 K.", "The remaining notes are on the crystal's structure and ground state.", "The crystal's relaxation began in space group P1 with 10 atoms in the primitive cell, and ended within 0.03 Å of the higher symmetry of space group P-1."]}, "run_times": {"this_property": ["r²SCAN+U single point, 138 runs (spin-polarised): from 32 s (20 atoms, 144 k-points) to 1.9 min (40 atoms, 72 k-points) on 16 vCPUs, summing to 1.9 h.", "PBEsol+U single point, 4 runs (20 atoms, spin-polarised): from 16 s (32 k-points, light settings) to 30 s (60 k-points) on 4 vCPUs (AMD EPYC), summing to 92 s.", "PBEsol+U single point (20 atoms, 224 k-points, spin-polarised): 20 s on 16 vCPUs (AMD EPYC).", "PBEsol+U search for the lowest filling of the orbitals, 2 runs (20 atoms, 18 k-points, spin-polarised, light settings): 12 to 82 s each on 4 vCPUs (AMD EPYC).", "PBEsol+U relaxation (20 atoms, 60 k-points, spin-polarised, 10 steps): 19 s on 16 vCPUs (AMD EPYC).", "PBEsol+U single point with band energies, 3 runs (20 atoms, 224 k-points, spin-polarised): from 21 s (bands at 30 k-points) to 44 s (bands at 196 k-points) on 16 vCPUs (AMD EPYC), summing to 94 s.", "PBEsol+U DFPT permittivity and Born charges with their ground state (20 atoms, 120 k-points, further k-points of its own for the field's response, spin-polarised): 72 s on 16 vCPUs (AMD EPYC).", "phonopy, phonon spectrum and thermal properties from given force constants (10 atoms): 5 s on 4 vCPUs (AMD EPYC).", "phonopy, phonon density of states from given force constants (10 atoms): 3 s on 4 vCPUs (AMD EPYC).", "phonopy, phonon dispersion from given force constants (10 atoms): 2 s on 4 vCPUs (AMD EPYC).", "Together these used 32 vCPU-hours."]}}